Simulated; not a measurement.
{"formula": "InAl2As3", "space_group": "Cc", "property": "point defect", "of": {"defect": "Mn on In's site"}, "method": {"name": "r²SCAN+rVV10 supercell at one k-point, searched from several starting structures in PBEsol, corrected for its size, and set against HSE06's band edges", "program": "VASP 6.6.1, with our DFT code for the band edges and the permittivity, and pydefect 0.10.1 for the correction", "known_error": "Twenty-nine levels of Ti to Cu, nearly all in tetrahedral semiconductors, were 0.2 eV from measured ones on average, but both in gaps of over 3.5 eV were 0.8 too high; formation energies were 0.5 eV off for Schottky and Frenkel pairs, nearly all in halides, and a like calculation of neutral oxygen vacancies was 0.8 eV off."}, "notes": ["Charges from +4 to −4 were calculated, in a supercell of 48 atoms whose images lie 10.8 Å apart. There, at one mean-value k-point, away from Γ, VASP relaxed 47 defect structures with PBEsol, and then, with r²SCAN+rVV10, the best at each charge that the defect held. A relaxation stops, often at its first step in the second functional, once it is predicted to gain under 4 meV more in the first or 8 meV in the second, and that gain is counted. One that runs out of steps may have up to 50 meV left. The size correction (after Kumagai and Oba) uses a static permittivity of 11.4 to 11.6 by axis.", "Where Mn has a partly filled d or f shell, its levels are less sure, since r²SCAN misplaces such a shell.", "The remaining notes are on the crystal's structure and ground state.", "The gap in r²SCAN+rVV10 is typically 20 to 30% too narrow, by our tests."], "caution": "Some of these results are doubtful; see the notes after them.", "values": {"host_band_gap_eV": 2.04, "stable_charges": [0, -1], "transition_levels": [{"charges": "0/-1", "above_valence_band_eV": 0.38, "below_conduction_band_eV": 1.66}], "formation_energy_with_fermi_level_at_valence_band_top_eV": {"0": 1.28, "-1": 1.66, "-2": 4.32}, "formation_energy_with_fermi_level_in_mid_gap_eV": 0.64, "growth_for_these_energies": {"favours_the_defect": "most", "chemical_potentials_from_elements_at_0_K_eV": {"Mn": -0.92, "In": -0.72}, "in_equilibrium_with": ["solid AlAs from the Materials Project", "solid MnAs from the Materials Project"]}, "unpaired_electrons": {"0": 4, "-1": 5}}, "structure": {"cell": {"a": 7.094, "b": 12.304, "c": 7.09, "beta": 109.35}, "sites": [["In", "4a", 0, 0.0862, 0], ["Al", "4a", 0.0007, 0.2534, 0.5007], ["Al", "4a", 0.0006, 0.4172, 1], ["As", "4a", 0.1075, 0.4178, 0.3675], ["As", "4a", 0.1329, 0.2605, 0.8693], ["As", "4a", 0.1367, 0.0926, 0.3901]], "relaxed_in": "r²SCAN+rVV10", "starting_structure": "a calculated one from the Alexandria database"}, "ground_state": {"method": "r²SCAN+rVV10", "program": "our DFT code", "energy_above_hull_meV_per_atom": 3, "magnetic_order": "none"}, "notes_on_the_results": {"notes": ["Aligned by the mean electrostatic potential, HSE06's valence-band top lies 0.20 eV below r²SCAN+rVV10's, and its conduction-band bottom 0.10 eV above r²SCAN+rVV10's, whose gap is 1.74 eV with the supercell's settings. Unless it is said below, a deep level stays put while those edges move, so its depth changes by that edge's shift.", "At a charge of 0 the hole has a wide orbital made of the band's own states, so that hole's energy is counted from the valence-band top, and moves with it from r²SCAN to HSE06.", "At a charge of 0, with four unpaired electrons and 89% of the atoms' spin on one Mn, it has 4 As at 2.50 Å, where In had 4 As at 2.62 Å. At a charge of −1, with five unpaired electrons and 97% of the atoms' spin on one Mn, it has 4 As at 2.53 Å, where In had 4 As at 2.62 Å.", "These energies put the crystal 3 meV per atom above its competing phases of other formulas, which is within the functional's error, so it is taken as level with them, which narrows the chemical potentials' range or fixes them.", "The following capture's numbers are only for information, and aren't settled, since a carrier has a wide orbital, which so small a cell confines. At a charge of 0 the defect can capture an electron from the conduction-band bottom, which frees 1.66 eV. The atoms then move, by 1.4 amu^½ Å in mass-weighted distance, and give 0.13 eV to phonons, so the emission peaks at 1.53 eV. Of that relaxation, 0.04 eV is the correction for the cell's size, mostly for the ions' polarisation beyond it. The motion and its forces are only those within the cell. By the forces that set off that motion, the phonons' mean energy is 31 meV, and so the Huang–Rhys factor is 4.2. That makes the band 0.15 eV wide at half its height in the cold, and 0.20 eV at 300 K. The two states' parabolas cross 4.5 eV up, which is the classical barrier to capture without light. Any error in HSE06's gap passes into these energies.", "These numbers aren't settled, and are only for information. With the Fermi level at the valence-band top, the formation energy came out at 4.81 eV at a charge of +4 and 1.35 eV at +1.", "With the Fermi level at the valence-band top, the formation energy is 1.95 eV at a charge of +2. By these runs that charge is never stable, and in a larger cell the defect may not keep it.", "Elemental Mn is taken as antiferromagnetic, body-centred cubic δ-Mn. That came out below α-Mn, the real form at room temperature, in the collinear magnetic orders that we calculated. With the Fermi level less than 0.38 eV below the conduction-band bottom its energy is below zero, so it would form until it had pushed the Fermi level back.", "At a charge of −2, where it isn't stable, the last carriers may be the band's own, which only so small a cell holds near the defect. Only the nearest neighbours are listed, so longer bonds may be left out."]}, "run_times": {"this_property": ["Our DFT code, r²SCAN single point, 2 runs (12 atoms): 22 s (36 k-points) and 24 s (135 k-points) on 4 vCPUs.", "Our DFT code, r²SCAN single point with band energies, 3 runs (12 atoms): from 26 s (4×4×4 k-mesh, bands at 4 k-points) to 30 s (36 k-points, bands at 64 k-points) on 4 vCPUs (Intel Xeon), summing to 83 s.", "Our DFT code, HSE06 single point with band energies (12 atoms, 36 k-points, bands at 2 k-points): 85 s on 16 vCPUs (AMD EPYC).", "Our DFT code, r²SCAN DFPT Γ-point phonons, permittivity and Born charges with their ground state (12 atoms, 60 k-points, 6×6×6 k-mesh for the density and further k-points of its own for the field's response): 10 min on 4 vCPUs (Intel Xeon 6975P-C).", "pydefect, finite-size charge corrections, 49 runs: 2 to 6 s each on 4 vCPUs, summing to 2.1 min.", "Its runs, timed or not, include those on the perfect crystal, and any on an element, but not those behind its hull of competing phases."]}}